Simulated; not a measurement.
{"formula": "Ba2Ru2Ga5", "space_group": "P4/mmm", "property": "Mössbauer parameters", "of": {"nucleus": "99Ru"}, "method": {"name": "r²SCAN", "program": "dft", "known_error": "In our tests its isomer shifts missed 11 measured ones by 0.06 mm/s on average, of a range of 1.9."}, "notes": ["The parameters are for atoms at rest. Velocities are for the γ ray of 89.4 keV. The coupling is eQVzz, for the excited level's tabulated quadrupole moment Q of +231 mb (Stone, IAEA, INDC(NDS)-0833, 2021).", "The isomer shift is against Ru metal, from the density at the nucleus by a straight line that is fitted to the measured shifts of 11 sites. Four of those are complex ions, which we calculated in salts of our own choice. We haven't compared this nucleus's calculated couplings with measured ones."], "structure": {"cell": {"a": 4.755, "c": 10.395}, "sites": [["Ba", "1a", 0, 0, 0], ["Ba", "1b", 0, 0, 0.5], ["Ru", "2h", 0.5, 0.5, 0.2249], ["Ga", "1c", 0.5, 0.5, 0], ["Ga", "4i", 0, 0.5, 0.2505]], "relaxed_in": "r²SCAN", "starting_structure": "a calculated one from the Alexandria database"}, "values": {"sites": {"Ru": {"isomer_shift_mm_per_s": -0.24, "quadrupole_coupling_mm_per_s": 0.17, "Vzz_1e21_V_per_m2": 2.19, "asymmetry": 0, "Vzz_axis": "along c (towards a neighbouring Ga)"}}}, "ground_state": {"method": "r²SCAN", "program": "dft", "energy_above_hull_meV_per_atom": 52, "magnetic_order": "none"}, "notes_on_the_results": {"notes": ["By Löwdin's projections, Ru's d orbitals hold 7.53 electrons, and dxy + dx²−y² − (dxz + dyz)/2 − dz² is −0.11, with z along the axis of Vzz. These counts move charge from anions to cations, so they compare only between sites with like neighbours, and to about 0.03 electron. A positive imbalance makes Vzz more positive, but uneven p orbitals, which aren't counted, often outweigh it."]}, "run_times": {"this_property": ["r²SCAN single point with electric field gradients (9 atoms, 1,690 k-points): 10 s on 16 vCPUs (AMD EPYC).", "r²SCAN single point with electric field gradients (9 atoms, 768 k-points): 45 s on 4 vCPUs (Intel Xeon).", "r²SCAN single point (9 atoms, 384 k-points): 38 s on 4 vCPUs (Intel Xeon).", "Together these used 8.2 vCPU-minutes."]}}